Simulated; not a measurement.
{"formula": "K3Na2TlF6", "space_group": "C2/m", "property": "orbital make-up of the electronic states", "method": {"name": "r²SCAN, with Löwdin's projections of the states", "program": "our DFT code", "known_error": "In our tests on 61 crystals, our DFT code and VASP agreed within 0.05 eV on a centre and 1 point on a share nine times in ten, but another choice of orbitals often changes a share by 10 to 60% of itself, and typically moves a centre by 0.1 eV, or by 0.3 for an early metal's d and 0.7 for a metal's p."}, "notes": ["Our DFT code projects the states on free atoms' orbitals, made orthogonal by Löwdin's method, and our own script averages over energy, so counts and shares are approximate.", "A shell's centre is the mean energy of the middle 80% of its filled states, over all its element's atoms, and its marks are the means around their 10% and 90% points. Its count includes its share of the bonds, so a formally empty shell has one too.", "What a shell has below the lowest energy that is counted, as in the 2s bands of N, O and F, is left out, so its count can be short.", "Energies are from the valence-band top, and states are counted down to −12 eV, or −17 for K 3p and Tl 6s. A shell may have gaps between its marks, so its centre is a mean and needn't be a level. Weight in a distant band can pull a mark far out, and the centre too.", "The shares of the highest filled and the lowest empty state are means over any states that are degenerate with them. Those within 0.3 eV can differ, since a flatter band nearby can outweigh that state.", "The rest of the states lies in shells that aren't named, such as most elements' outer s, or in no orbital, as between the atoms. Most metals' empty p shells aren't projected on, so their neighbours' counts and shares take in part of that weight.", "These states are calculated without spin–orbit coupling, which would split Tl 6p.", "The remaining notes are on the crystal's structure and ground state.", "Without spin–orbit coupling, the gap in r²SCAN of a halide of Tl or Pb is typically about 10% too narrow.", "With spin–orbit coupling a gap in r²SCAN is usually too narrow, so it needn't be nearer the real one than the gap without."], "structure": {"cell": {"a": 15.795, "b": 3.638, "c": 7.358, "beta": 103.22}, "sites": [["K", "2a", 0, 0, 0], ["K", "4i", 0.3358, 0, 0.6712], ["Na", "4i", 0.3275, 0, 0.1541], ["Tl", "2c", 0, 0, 0.5], ["F", "4i", 0.1728, 0, 0.6099], ["F", "4i", 0.1749, 0, 0.0699], ["F", "4i", 0.4839, 0, 0.2274]], "relaxed_in": "r²SCAN", "starting_structure": "a calculated one from the Alexandria database"}, "values": {"filled_shells": {"K 3p": {"electrons_per_atom": 6.0, "centre_eV": -11.81, "lower_mark_eV": -12.1, "upper_mark_eV": -11.4}, "Tl 6s": {"electrons_per_atom": 1.8, "centre_eV": -2.72, "lower_mark_eV": -4.9, "upper_mark_eV": -0.1}, "Tl 6p": {"electrons_per_atom": 0.5, "centre_eV": -3.04, "lower_mark_eV": -5.4, "upper_mark_eV": -2.3}, "F 2p": {"electrons_per_atom": 5.8, "centre_eV": -2.48, "lower_mark_eV": -3.1, "upper_mark_eV": -2.1}}, "shares_within_0.3_eV_of_the_valence_band_top_percent": {"F 2p": 49, "Tl 6s": 47, "Tl 6p": 1, "the rest": 3}, "shares_within_0.3_eV_of_the_conduction_band_bottom_percent": {"Tl 6p": 71, "F 2p": 10, "Tl 6s": 1, "the rest": 19}, "shares_of_the_highest_filled_state_percent": {"Tl 6s": 52, "F 2p": 47, "the rest": 2}, "shares_of_the_lowest_empty_state_percent": {"Tl 6p": 79, "F 2p": 12, "the rest": 9}}, "ground_state": {"method": "r²SCAN", "program": "our DFT code", "energy_above_hull_meV_per_atom": 61, "magnetic_order": "none"}, "notes_on_the_results": {"notes": ["The highest energy at which K 3p holds most of the states is −11.29 eV, and the next band begins 1.60 eV above that."]}, "run_times": {"this_property": ["Our DFT code, r²SCAN single point with density of states (12 atoms, 196 k-points, 2,048-point k-mesh for the density of states): 61 s on 16 vCPUs (Intel Xeon)."]}}